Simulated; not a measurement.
{"formula": "Ca2NiIrSb2", "space_group": "Ibam", "property": "Mössbauer parameters", "of": {"nucleus": "121Sb"}, "method": {"name": "r²SCAN", "program": "dft", "known_error": "In our tests its isomer shifts missed 16 measured ones by 0.5 mm/s on average, and its quadrupole couplings missed 83 measured ones of various elements, three of them Sb's, by 10% in the median."}, "notes": ["The parameters are for atoms at rest. Velocities are for the γ ray of 37.13 keV. The coupling is eQVzz, for the ground level's tabulated quadrupole moment Q of −543 mb (Stone, IAEA, INDC(NDS)-0833, 2021).", "The hyperfine field rests on the calculated magnetic order, leaves out its orbital and dipolar parts, and isn't given as a value. At Sb in Pd₂MnSb it was 15% too large (Phys. Rev. C 13, OSTI 7362589).", "The isomer shift is against InSb, from the density at the nucleus by a straight line that is fitted to the measured shifts of 16 sites. In our tests that line put InSb itself at +0.47 mm/s, and not at zero. How well it ranks similar crystals hasn't been tested.", "Spin–orbit coupling is left out, which can move the gradients at and beside Ir and Sb. In our tests it moved some heavy elements' by next to nothing, and Bi's in Bi₂Se₃ by over half.", "The gradients are those of the magnetic state, whose order, uneven filling of the orbitals or slight distortion can give a site a gradient or an asymmetry that the structure's symmetry forbids.", "The remaining notes are on the crystal's structure and ground state.", "r²SCAN can give a metal moments that are too large, or that the real one lacks, and can choose the wrong order."], "caution": "The crystal's structure or ground state is in some doubt; see the notes after the results.", "values": {"sites": {"Sb": {"isomer_shift_mm_per_s": 1.93, "quadrupole_coupling_mm_per_s": 3.33, "Vzz_1e21_V_per_m2": -7.6, "asymmetry": 0.12, "Vzz_axis": "at 40° to its shortest bond (to Ni)", "contact_hyperfine_field_T": null}}}, "structure": {"cell": {"a": 6.152, "b": 14.169, "c": 6.146}, "sites": [["Ca", "8j", 0.2371, 0.3448, 0], ["Ni", "4a", 0, 0, 0.25], ["Ir", "4b", 0.5, 0, 0.25], ["Sb", "8j", 0.2331, 0.1066, 0]], "relaxed_in": "r²SCAN", "starting_structure": "a calculated one from the Alexandria database"}, "ground_state": {"method": "r²SCAN", "program": "dft", "energy_above_hull_meV_per_atom": 95, "magnetic_order": "antiferromagnetic", "kind_of_order_is_decided_in_this_method": false}, "notes_on_the_results": {"notes": ["At Sb the calculation gives a contact hyperfine field of size 4.5 T.", "By Löwdin's projections, Sb's valence shell holds 1.55 s and 3.86 p electrons, of which the p orbital along the axis of Vzz holds 1.36 electrons, and the two across it 1.25 each on average. These counts move charge from anions to cations, so they compare only between sites with like neighbours, and to about 0.03 electron. In our tests an imbalance of under 0.2 electron followed the gradient poorly. In a few test crystals an s electron was worth about −19 mm/s of shift, and a p electron +1.", "The remaining notes are on the crystal's structure and ground state.", "The magnetic order is undecided, since the lowest states are too close to rank with confidence."]}, "run_times": {"this_property": ["r²SCAN single point with electric field gradients, 2 runs (24 atoms, spin-polarised): 61 s (168 k-points) and 2.8 min (384 k-points) on 16 vCPUs (AMD EPYC).", "r²SCAN single point (24 atoms, 160 k-points, spin-polarised): 3.3 min on 16 vCPUs (Intel Xeon).", "Together these used 1.9 vCPU-hours."]}}